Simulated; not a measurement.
{"series": "Sb on Zn in ZnO", "what_changes": "the dopant's concentration, and with it the shape of its ordered array", "about": "These values are gathered from the members' own records, and the series may have further members that aren't given here. A pair of members is compared in the methods that have both. The methods disagree on it if two put it in opposite orders, each by more than any stated margin, and it's otherwise too close to tell if one is within that margin. Signs are counted likewise. A percentage is null where the mean size is within the margin. Agreement between methods doesn't show that they're right.", "quantities": [{"quantity": "free electrons for each dopant, with holes negative", "methods_and_checks": ["Plane-wave PAW calculations in VASP 6.6.1 (our patched build) of ordered supercells with the undoped lattice, on r²SCAN's structures (with rVV10 in a layered host), with no spin–orbit coupling. Our own script unfolds their bands onto the host's."], "members": [{"member": "1.39% of the Zn sites (5.9×10²⁰ cm⁻³)", "note": "Another site or form lies close, and the other methods might prefer it.", "r²SCAN": 1.0, "TASK": 1.0, "LAK": 1.0}, {"member": "2.08% of the Zn sites (8.8×10²⁰ cm⁻³)", "note": "Another site or form lies close, and the other methods might prefer it.", "HSE06": 1.0, "r²SCAN": 1.0, "TASK": 1.0, "LAK": 1.0}, {"member": "2.78% of the Zn sites (1.2×10²¹ cm⁻³)", "note": "Another site or form lies close, and the other methods might prefer it.", "HSE06": 1.0, "r²SCAN": 1.0, "TASK": 1.0, "LAK": 1.0}, {"member": "6.25% of the Zn sites (2.6×10²¹ cm⁻³)", "note": "It lowers its site's symmetry to the point group m. Another site or form lies close, and the other methods might prefer it. In HSE06 and TASK its carriers are neither clearly free nor clearly bound. In r²SCAN and LAK its effect on the Fermi level is uncertain. In HSE06 and TASK a band edge isn't well defined. In r²SCAN and LAK it mixes so much with the band that its mass is rough.", "r²SCAN": 1.0, "LAK": 1.0}], "agreement": {"margin": 0.15, "all methods": {"on_each_member's_sign": {"agree": 4, "disagree": 0}, "on_each_pair's_order": {"agree": 0, "disagree": 0, "too_close_to_tell": 6}}, "LAK against r²SCAN": {"on_each_member's_sign": {"agree": 4, "disagree": 0}, "on_each_pair's_order": {"agree": 0, "disagree": 0, "too_close_to_tell": 6}, "mean_difference": 0.0, "mean_absolute_difference_as_percent_of_the_mean_size": 0.0, "mean_absolute_difference_in_changes_between_members_as_percent_of_their_mean_size": null}, "TASK against r²SCAN": {"on_each_member's_sign": {"agree": 3, "disagree": 0}, "on_each_pair's_order": {"agree": 0, "disagree": 0, "too_close_to_tell": 3}, "mean_difference": 0.0, "mean_absolute_difference_as_percent_of_the_mean_size": 0.0, "mean_absolute_difference_in_changes_between_members_as_percent_of_their_mean_size": null}, "HSE06 against r²SCAN": {"on_each_member's_sign": {"agree": 2, "disagree": 0}, "on_each_pair's_order": {"agree": 0, "disagree": 0, "too_close_to_tell": 1}, "mean_difference": 0.0, "mean_absolute_difference_as_percent_of_the_mean_size": 0.0, "mean_absolute_difference_in_changes_between_members_as_percent_of_their_mean_size": null}}}, {"quantity": "the change in the gap between the host's band edges, at the undoped lattice, in eV", "methods_and_checks": ["Plane-wave PAW calculations in VASP 6.6.1 (our patched build) of ordered supercells with the undoped lattice, on r²SCAN's structures (with rVV10 in a layered host), with no spin–orbit coupling. Our own script unfolds their bands onto the host's. None of these functionals has the carriers' dynamical screening, which narrows a real doped crystal's gap, and only the hybrid has part of their exchange. The gap's narrowing by carriers missed our check: for Si in β-Ga₂O₃ and Zn in GaAs, HSE06 gave only about 12% of that inferred from measurements, and the meta-GGAs about 5%. For 11 isovalent dopants in tetrahedral hosts and In₂O₃, HSE06's change of gap, with the lattice free, always had the measured sign, and a median error of 0.02 eV, or 18% (15 to 34% in the meta-GGAs). It missed our check on the differences between one host's dopants. The array's shape matters. For 147 dopants in two shapes of cell, scaled to one concentration, r²SCAN's change of gap differed by a median of 0.012 eV (28% of it), and for one in ten by over 0.04 eV, or more than its own size. The edges are the host's own, at Γ and at Γ, and each is the mean of any states that the dopant splits, at one k-point of the cell. Its own states, a split-off one or another valley may lie further into the gap."], "members": [{"member": "1.39% of the Zn sites (5.9×10²⁰ cm⁻³)", "note": "Another site or form lies close, and the other methods might prefer it.", "r²SCAN": 0.327, "TASK": 0.208, "LAK": 0.303}, {"member": "2.08% of the Zn sites (8.8×10²⁰ cm⁻³)", "note": "Another site or form lies close, and the other methods might prefer it.", "HSE06": 0.171, "r²SCAN": 0.309, "TASK": 0.189, "LAK": 0.288}, {"member": "2.78% of the Zn sites (1.2×10²¹ cm⁻³)", "note": "Another site or form lies close, and the other methods might prefer it.", "HSE06": 0.259, "r²SCAN": 0.419, "TASK": 0.266, "LAK": 0.39}, {"member": "6.25% of the Zn sites (2.6×10²¹ cm⁻³)", "note": "It lowers its site's symmetry to the point group m. Another site or form lies close, and the other methods might prefer it. In HSE06 and TASK its carriers are neither clearly free nor clearly bound. In r²SCAN and LAK its effect on the Fermi level is uncertain. In HSE06 and TASK a band edge isn't well defined. In r²SCAN and LAK it mixes so much with the band that its mass is rough.", "r²SCAN": 0.691, "LAK": 0.679}], "agreement": {"margin": 0.01, "all methods": {"on_each_member's_sign": {"agree": 4, "disagree": 0}, "on_each_pair's_order": {"agree": 6, "disagree": 0}}, "LAK against r²SCAN": {"on_each_member's_sign": {"agree": 4, "disagree": 0}, "on_each_pair's_order": {"agree": 6, "disagree": 0}, "mean_difference": -0.0215, "mean_absolute_difference_as_percent_of_the_mean_size": 4.9, "mean_absolute_difference_in_changes_between_members_as_percent_of_their_mean_size": 4.4}, "TASK against r²SCAN": {"on_each_member's_sign": {"agree": 3, "disagree": 0}, "on_each_pair's_order": {"agree": 3, "disagree": 0}, "mean_difference": -0.131, "mean_absolute_difference_as_percent_of_the_mean_size": 37.2, "mean_absolute_difference_in_changes_between_members_as_percent_of_their_mean_size": 30.9}, "HSE06 against r²SCAN": {"on_each_member's_sign": {"agree": 2, "disagree": 0}, "on_each_pair's_order": {"agree": 1, "disagree": 0}, "mean_difference": -0.149, "mean_absolute_difference_as_percent_of_the_mean_size": 40.9, "mean_absolute_difference_in_changes_between_members_as_percent_of_their_mean_size": 20.0}}}, {"quantity": "the change in the gap once the lattice is free, in eV", "methods_and_checks": ["Plane-wave PAW calculations in VASP 6.6.1 (our patched build) of ordered supercells with the undoped lattice, on r²SCAN's structures (with rVV10 in a layered host), with no spin–orbit coupling. Our own script unfolds their bands onto the host's. None of these functionals has the carriers' dynamical screening, which narrows a real doped crystal's gap, and only the hybrid has part of their exchange. The gap's narrowing by carriers missed our check: for Si in β-Ga₂O₃ and Zn in GaAs, HSE06 gave only about 12% of that inferred from measurements, and the meta-GGAs about 5%. For 11 isovalent dopants in tetrahedral hosts and In₂O₃, HSE06's change of gap, with the lattice free, always had the measured sign, and a median error of 0.02 eV, or 18% (15 to 34% in the meta-GGAs). It missed our check on the differences between one host's dopants. The array's shape matters. For 147 dopants in two shapes of cell, scaled to one concentration, r²SCAN's change of gap differed by a median of 0.012 eV (28% of it), and for one in ten by over 0.04 eV, or more than its own size. The edges are the host's own, at Γ and at Γ, and each is the mean of any states that the dopant splits, at one k-point of the cell. Its own states, a split-off one or another valley may lie further into the gap. To that is added the undoped host's change of gap, in r²SCAN, under the strain that would free the doped cell."], "members": [{"member": "1.39% of the Zn sites (5.9×10²⁰ cm⁻³)", "note": "Another site or form lies close, and the other methods might prefer it.", "r²SCAN": 0.31, "TASK": 0.191, "LAK": 0.287}, {"member": "2.08% of the Zn sites (8.8×10²⁰ cm⁻³)", "note": "Another site or form lies close, and the other methods might prefer it.", "HSE06": 0.146, "r²SCAN": 0.284, "TASK": 0.164, "LAK": 0.263}, {"member": "2.78% of the Zn sites (1.2×10²¹ cm⁻³)", "note": "Another site or form lies close, and the other methods might prefer it.", "HSE06": 0.227, "r²SCAN": 0.387, "TASK": 0.234, "LAK": 0.358}, {"member": "6.25% of the Zn sites (2.6×10²¹ cm⁻³)", "note": "It lowers its site's symmetry to the point group m. Another site or form lies close, and the other methods might prefer it. In HSE06 and TASK its carriers are neither clearly free nor clearly bound. In r²SCAN and LAK its effect on the Fermi level is uncertain. In HSE06 and TASK a band edge isn't well defined. In r²SCAN and LAK it mixes so much with the band that its mass is rough.", "r²SCAN": 0.657, "LAK": 0.644}], "agreement": {"margin": 0.01, "all methods": {"on_each_member's_sign": {"agree": 4, "disagree": 0}, "on_each_pair's_order": {"agree": 6, "disagree": 0}}, "LAK against r²SCAN": {"on_each_member's_sign": {"agree": 4, "disagree": 0}, "on_each_pair's_order": {"agree": 6, "disagree": 0}, "mean_difference": -0.0215, "mean_absolute_difference_as_percent_of_the_mean_size": 5.3, "mean_absolute_difference_in_changes_between_members_as_percent_of_their_mean_size": 4.2}, "TASK against r²SCAN": {"on_each_member's_sign": {"agree": 3, "disagree": 0}, "on_each_pair's_order": {"agree": 3, "disagree": 0}, "mean_difference": -0.131, "mean_absolute_difference_as_percent_of_the_mean_size": 40.0, "mean_absolute_difference_in_changes_between_members_as_percent_of_their_mean_size": 33.0}, "HSE06 against r²SCAN": {"on_each_member's_sign": {"agree": 2, "disagree": 0}, "on_each_pair's_order": {"agree": 1, "disagree": 0}, "mean_difference": -0.149, "mean_absolute_difference_as_percent_of_the_mean_size": 44.4, "mean_absolute_difference_in_changes_between_members_as_percent_of_their_mean_size": 21.4}}}, {"quantity": "the Fermi level's depth into the conduction band, in eV", "methods_and_checks": ["Plane-wave PAW calculations in VASP 6.6.1 (our patched build) of ordered supercells with the undoped lattice, on r²SCAN's structures (with rVV10 in a layered host), with no spin–orbit coupling. Our own script unfolds their bands onto the host's. The rise of the absorption edge, or of the Fermi level over the valence edge, missed our check: for 10 donors in oxides and GaN, HSE06's was always above the measured one, by a median of 0.24 eV, or 82%, and the meta-GGAs' by 0.23 to 0.29 eV. It had the right order in 39 of the 41 pairs of one lab's samples that differ by over 0.05 eV. Between two shapes of cell, for 120 donors and acceptors in r²SCAN, the dopant's effect on the Fermi level differed by a median of 0.006 eV (2% of its depth), and for one in ten by over 0.04 eV (9%). Its effect on the mass differed by under 4% of the mass for nine in ten."], "members": [{"member": "1.39% of the Zn sites (5.9×10²⁰ cm⁻³)", "note": "Another site or form lies close, and the other methods might prefer it.", "TASK": 0.636, "LAK": 0.627}, {"member": "2.08% of the Zn sites (8.8×10²⁰ cm⁻³)", "note": "Another site or form lies close, and the other methods might prefer it.", "HSE06": 0.809, "TASK": 0.774, "LAK": 0.774}, {"member": "2.78% of the Zn sites (1.2×10²¹ cm⁻³)", "note": "Another site or form lies close, and the other methods might prefer it.", "HSE06": 0.844, "TASK": 0.796, "LAK": 0.796}, {"member": "6.25% of the Zn sites (2.6×10²¹ cm⁻³)", "note": "It lowers its site's symmetry to the point group m. Another site or form lies close, and the other methods might prefer it. In HSE06 and TASK its carriers are neither clearly free nor clearly bound. In r²SCAN and LAK its effect on the Fermi level is uncertain. In HSE06 and TASK a band edge isn't well defined. In r²SCAN and LAK it mixes so much with the band that its mass is rough.", "LAK": 1.137}]}, {"quantity": "the electrons' optical mass, in free electron masses", "methods_and_checks": ["Plane-wave PAW calculations in VASP 6.6.1 (our patched build) of ordered supercells with the undoped lattice, on r²SCAN's structures (with rVV10 in a layered host), with no spin–orbit coupling. Our own script unfolds their bands onto the host's. The masses missed our check against measured plasma energies: for 10 pairs of host and dopant, HSE06's median error was 32%, and the meta-GGAs' 19 to 34%. In HSE06, Mo in In₂O₃ got no mass, and counts as a miss. P in Ge was within 1%, Sn in In₂O₃ about 10% too light, C in GaAs 45% too heavy, and Nb in SrTiO₃ 65% too light. Two labs' masses for Al in ZnO themselves differ by a factor of 1.8. Between two shapes of cell, for 120 donors and acceptors in r²SCAN, the dopant's effect on the Fermi level differed by a median of 0.006 eV (2% of its depth), and for one in ten by over 0.04 eV (9%). Its effect on the mass differed by under 4% of the mass for nine in ten."], "members": [{"member": "1.39% of the Zn sites (5.9×10²⁰ cm⁻³)", "note": "Another site or form lies close, and the other methods might prefer it.", "r²SCAN": 0.427, "TASK": 0.431, "LAK": 0.43}, {"member": "2.08% of the Zn sites (8.8×10²⁰ cm⁻³)", "note": "Another site or form lies close, and the other methods might prefer it.", "HSE06": 0.457, "r²SCAN": 0.481, "TASK": 0.485, "LAK": 0.483}, {"member": "2.78% of the Zn sites (1.2×10²¹ cm⁻³)", "note": "Another site or form lies close, and the other methods might prefer it.", "HSE06": 0.506, "r²SCAN": 0.537, "TASK": 0.55, "LAK": 0.539}, {"member": "6.25% of the Zn sites (2.6×10²¹ cm⁻³)", "note": "It lowers its site's symmetry to the point group m. Another site or form lies close, and the other methods might prefer it. In HSE06 and TASK its carriers are neither clearly free nor clearly bound. In r²SCAN and LAK its effect on the Fermi level is uncertain. In HSE06 and TASK a band edge isn't well defined. In r²SCAN and LAK it mixes so much with the band that its mass is rough.", "r²SCAN": 0.738, "LAK": 0.74}], "agreement": {"margin": 0.06, "all methods": {"on_each_member's_sign": {"agree": 4, "disagree": 0}, "on_each_pair's_order": {"agree": 4, "disagree": 0, "too_close_to_tell": 2}}, "LAK against r²SCAN": {"on_each_member's_sign": {"agree": 4, "disagree": 0}, "on_each_pair's_order": {"agree": 4, "disagree": 0, "too_close_to_tell": 2}, "mean_difference": 0.00225, "mean_absolute_difference_as_percent_of_the_mean_size": 0.4, "mean_absolute_difference_in_changes_between_members_as_percent_of_their_mean_size": 0.3}, "TASK against r²SCAN": {"on_each_member's_sign": {"agree": 3, "disagree": 0}, "on_each_pair's_order": {"agree": 1, "disagree": 0, "too_close_to_tell": 2}, "mean_difference": 0.007, "mean_absolute_difference_as_percent_of_the_mean_size": 1.5, "mean_absolute_difference_in_changes_between_members_as_percent_of_their_mean_size": 8.2}, "HSE06 against r²SCAN": {"on_each_member's_sign": {"agree": 2, "disagree": 0}, "on_each_pair's_order": {"agree": 0, "disagree": 0, "too_close_to_tell": 1}, "mean_difference": -0.0275, "mean_absolute_difference_as_percent_of_the_mean_size": 5.4, "mean_absolute_difference_in_changes_between_members_as_percent_of_their_mean_size": null}}}, {"quantity": "the electrons' optical mass over that of the undoped host's rigid bands with as many, less one, in %", "methods_and_checks": ["Plane-wave PAW calculations in VASP 6.6.1 (our patched build) of ordered supercells with the undoped lattice, on r²SCAN's structures (with rVV10 in a layered host), with no spin–orbit coupling. Our own script unfolds their bands onto the host's. Between two shapes of cell, for 120 donors and acceptors in r²SCAN, the dopant's effect on the Fermi level differed by a median of 0.006 eV (2% of its depth), and for one in ten by over 0.04 eV (9%). Its effect on the mass differed by under 4% of the mass for nine in ten."], "members": [{"member": "1.39% of the Zn sites (5.9×10²⁰ cm⁻³)", "note": "Another site or form lies close, and the other methods might prefer it.", "r²SCAN": 8.0, "TASK": 8.0, "LAK": 8.0}, {"member": "2.08% of the Zn sites (8.8×10²⁰ cm⁻³)", "note": "Another site or form lies close, and the other methods might prefer it.", "HSE06": 9.0, "r²SCAN": 10.0, "TASK": 12.0, "LAK": 10.0}, {"member": "2.78% of the Zn sites (1.2×10²¹ cm⁻³)", "note": "Another site or form lies close, and the other methods might prefer it.", "HSE06": 13.0, "r²SCAN": 14.0, "TASK": 20.0, "LAK": 15.0}, {"member": "6.25% of the Zn sites (2.6×10²¹ cm⁻³)", "note": "It lowers its site's symmetry to the point group m. Another site or form lies close, and the other methods might prefer it. In HSE06 and TASK its carriers are neither clearly free nor clearly bound. In r²SCAN and LAK its effect on the Fermi level is uncertain. In HSE06 and TASK a band edge isn't well defined. In r²SCAN and LAK it mixes so much with the band that its mass is rough.", "r²SCAN": 26.0, "LAK": 28.0}], "agreement": {"margin": 8.0, "all methods": {"on_each_member's_sign": {"agree": 3, "disagree": 0, "too_close_to_tell": 1}, "on_each_pair's_order": {"agree": 3, "disagree": 0, "too_close_to_tell": 3}}, "LAK against r²SCAN": {"on_each_member's_sign": {"agree": 3, "disagree": 0, "too_close_to_tell": 1}, "on_each_pair's_order": {"agree": 3, "disagree": 0, "too_close_to_tell": 3}, "mean_difference": 0.75, "mean_absolute_difference_as_percent_of_the_mean_size": 5.2, "mean_absolute_difference_in_changes_between_members_as_percent_of_their_mean_size": 12.1}, "TASK against r²SCAN": {"on_each_member's_sign": {"agree": 2, "disagree": 0, "too_close_to_tell": 1}, "on_each_pair's_order": {"agree": 0, "disagree": 0, "too_close_to_tell": 3}, "mean_difference": 2.67, "mean_absolute_difference_as_percent_of_the_mean_size": 25.0, "mean_absolute_difference_in_changes_between_members_as_percent_of_their_mean_size": null}, "HSE06 against r²SCAN": {"on_each_member's_sign": {"agree": 2, "disagree": 0}, "on_each_pair's_order": {"agree": 0, "disagree": 0, "too_close_to_tell": 1}, "mean_difference": -1.0, "mean_absolute_difference_as_percent_of_the_mean_size": 8.3, "mean_absolute_difference_in_changes_between_members_as_percent_of_their_mean_size": null}}}, {"quantity": "the rise of the vertical absorption edge with electrons, at the undoped lattice, in eV", "methods_and_checks": ["Plane-wave PAW calculations in VASP 6.6.1 (our patched build) of ordered supercells with the undoped lattice, on r²SCAN's structures (with rVV10 in a layered host), with no spin–orbit coupling. Our own script unfolds their bands onto the host's. None of these functionals has the carriers' dynamical screening, which narrows a real doped crystal's gap, and only the hybrid has part of their exchange. The rise of the absorption edge, or of the Fermi level over the valence edge, missed our check: for 10 donors in oxides and GaN, HSE06's was always above the measured one, by a median of 0.24 eV, or 82%, and the meta-GGAs' by 0.23 to 0.29 eV. It had the right order in 39 of the 41 pairs of one lab's samples that differ by over 0.05 eV."], "members": [{"member": "1.39% of the Zn sites (5.9×10²⁰ cm⁻³)", "note": "Another site or form lies close, and the other methods might prefer it.", "r²SCAN": 1.046, "TASK": 0.932, "LAK": 1.016}, {"member": "2.08% of the Zn sites (8.8×10²⁰ cm⁻³)", "note": "Another site or form lies close, and the other methods might prefer it.", "HSE06": 1.096, "r²SCAN": 1.204, "TASK": 1.078, "LAK": 1.174}, {"member": "2.78% of the Zn sites (1.2×10²¹ cm⁻³)", "note": "Another site or form lies close, and the other methods might prefer it.", "HSE06": 1.243, "r²SCAN": 1.352, "TASK": 1.2, "LAK": 1.32}, {"member": "6.25% of the Zn sites (2.6×10²¹ cm⁻³)", "note": "It lowers its site's symmetry to the point group m. Another site or form lies close, and the other methods might prefer it. In HSE06 and TASK its carriers are neither clearly free nor clearly bound. In r²SCAN and LAK its effect on the Fermi level is uncertain. In HSE06 and TASK a band edge isn't well defined. In r²SCAN and LAK it mixes so much with the band that its mass is rough.", "r²SCAN": 2.063, "LAK": 2.04}], "agreement": {"margin": 0.03, "all methods": {"on_each_member's_sign": {"agree": 4, "disagree": 0}, "on_each_pair's_order": {"agree": 6, "disagree": 0}}, "LAK against r²SCAN": {"on_each_member's_sign": {"agree": 4, "disagree": 0}, "on_each_pair's_order": {"agree": 6, "disagree": 0}, "mean_difference": -0.0288, "mean_absolute_difference_as_percent_of_the_mean_size": 2.0, "mean_absolute_difference_in_changes_between_members_as_percent_of_their_mean_size": 0.8}, "TASK against r²SCAN": {"on_each_member's_sign": {"agree": 3, "disagree": 0}, "on_each_pair's_order": {"agree": 3, "disagree": 0}, "mean_difference": -0.131, "mean_absolute_difference_as_percent_of_the_mean_size": 10.9, "mean_absolute_difference_in_changes_between_members_as_percent_of_their_mean_size": 12.4}, "HSE06 against r²SCAN": {"on_each_member's_sign": {"agree": 2, "disagree": 0}, "on_each_pair's_order": {"agree": 1, "disagree": 0}, "mean_difference": -0.108, "mean_absolute_difference_as_percent_of_the_mean_size": 8.5, "mean_absolute_difference_in_changes_between_members_as_percent_of_their_mean_size": 0.7}}}, {"quantity": "the lattice's mean linear strain over the dopants' density, in Å³", "methods_and_checks": ["r²SCAN in VASP 6.6.1 (our patched build): the stress of an ordered supercell, relaxed at the undoped lattice, over the host's stiffness. Against measured lattices, for 17 dopants in Si, Ge, diamond, GaAs, GaSb and two oxides, the median error in the strain over the dopants' density was 0.25 Å³, or 9%, with every sign right, which passed our check. In those oxides, Nb's in SrTiO₃ was 1% too large, and Sn's in In₂O₃ 37% too small. It has no layered host."], "members": [{"member": "1.39% of the Zn sites (5.9×10²⁰ cm⁻³)", "note": "Another site or form lies close, and the other methods might prefer it.", "r²SCAN": 4.51}, {"member": "2.08% of the Zn sites (8.8×10²⁰ cm⁻³)", "note": "Another site or form lies close, and the other methods might prefer it.", "r²SCAN": 4.15}, {"member": "2.78% of the Zn sites (1.2×10²¹ cm⁻³)", "note": "Another site or form lies close, and the other methods might prefer it.", "r²SCAN": 4.21}, {"member": "6.25% of the Zn sites (2.6×10²¹ cm⁻³)", "note": "It lowers its site's symmetry to the point group m. Another site or form lies close, and the other methods might prefer it. In HSE06 and TASK its carriers are neither clearly free nor clearly bound. In r²SCAN and LAK its effect on the Fermi level is uncertain. In HSE06 and TASK a band edge isn't well defined. In r²SCAN and LAK it mixes so much with the band that its mass is rough.", "r²SCAN": 3.23}]}]}